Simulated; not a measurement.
{"formula": "IrSi3", "space_group": "P6_3mc", "property": "sound speeds, the Debye temperature, and rough estimates of the thermal conductivity", "method": {"name": "Christoffel's equation for sound, starting from the crystal as relaxed in OFR2", "program": "VASP 6.6.1", "in_general": "The elastic constants, from strained cells in the ground state's own method, give the speeds and the Debye temperature. Cahill's model gives the conductivity of a glass, and Slack's formula a rough one for the crystal, with no scattering calculated and the anharmonicity guessed from Poisson's ratio. In our test on 51 measured crystals, with r²SCAN's elastic constants, Slack's was typically off by a factor of 2.6, either way. The ground state's own program gives the stresses. Our own scripts fit the elastic constants to them, and apply the published formulas."}, "caution": "Some of these results are doubtful; see the notes after them.", "structure": {"cell": {"a": 4.734, "c": 6.358}, "sites": [["Ir", "2b", "1/3", "2/3", 0], ["Si", "6c", 0.1675, 0.8325, 0.3278]], "relaxed_in": "OFR2", "starting_structure": "a calculated one from the Materials Project"}, "values": {"longitudinal_sound_speed_of_a_polycrystal_in_km/s": null, "shear_sound_speed_of_a_polycrystal_in_km/s": null, "Debye_mean_of_the_sound_speeds_in_km/s": null, "highest_sound_speed_in_any_direction_in_km/s": null, "lowest_sound_speed_in_any_direction_in_km/s": null, "acoustic_impedance_of_a_polycrystal_in_MRayl": null, "Debye_temperature_from_the_elastic_constants_in_K": null, "least_lattice_thermal_conductivity_at_300_K_by_Cahill's_model_in_W/(m_K)": null, "lattice_thermal_conductivity_at_300_K_by_Slack's_formula_in_W/(m_K)": null}, "notes_on_the_results": {"notes": ["Sound, from the elastic constants by VASP's OFR2: there are no speeds to give.", "Stiffness: a strain of about 2% moves atoms by up to 0.31 Å, too far for the stresses to be taken as linear in it, so there are no reliable elastic constants. The crystal is very soft along that motion, or unstable. Atoms of the site Si move furthest, one of them roughly along [011], under the strain ε₁ = −0.5%, ε₂ = −1.5%, ε₄ = −1.5%, ε₅ = +2.6%, ε₆ = −1.7% (x along a and y in the plane of a and b).", "A linear fit to the stresses all the same gives, in GPa, C₁₁ = 52.6, C₁₂ = 363, C₁₃ = 63.9, C₃₃ = 189, C₄₄ = 12.3 (atoms relaxed under strains of about 2%, x along a and y in the plane of a and b). By those the crystal would be mechanically unstable. These numbers may be far off, and don't count as results."]}, "run_times": {"this_calculation": ["The learned potential PET-OMat, finite-difference Hessian to precondition DFT's relaxation, 4 runs (8 atoms): 9 s each on 4 vCPUs (AMD EPYC), summing to 36 s.", "VASP, OFR2 relaxation in a fixed cell for the elastic constants, 2 runs (8 atoms, 2,156 k-points, 3 steps): 3.4 to 3.5 min each on 16 vCPUs (Intel Xeon).", "VASP, OFR2 relaxation in a fixed cell for the elastic constants, 2 runs (8 atoms, 2,156 k-points, 11 steps): 20 to 26 min each on 32 vCPUs.", "Together these used 26 vCPU-hours."]}}